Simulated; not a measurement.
{"material": "amorphous Ga₅₃In₂₆Zn₂₁ oxide", "family": "amorphous oxide semiconductors", "design": {"base": "Ga", "second": "Zn", "second_percent": 21, "third": "In", "third_percent": 26, "fourth": null, "fourth_percent": 0}, "nominal_atomic_percent": {"Ga": 22.13, "In": 10.86, "O": 58.25, "Zn": 8.77}, "method": "One cell of this glass, which learned potentials quenched from the melt and DFT then relaxed. One cell's values scatter about the glass's. Springs kept the hot anions from pairing. So fast a quench leaves more disorder than a real glass has, and the composition may really crystallise or unmix. VASP then calculated the cells in r²SCAN+rVV10 at one k-point, without spin. A cell counts as relaxed if no force is over 0.15 eV/Å. A learned potential proposes how the ions follow a strain or a field, and directions in which it slides are pinned. That can leave one cell's modulus a fifth too high. The moduli are Voigt's averages, an upper bound. Neighbours are counted within 1.32 times the cation's usual distance to its three nearest anions, and their means are over the cations. The mean bond length averages each kind of bond's median. The formation energy is from the elements' crystals and molecules, whose runs had their own cutoff and k-meshes, with no correction. The electrons' responses are plain r²SCAN's. The spectrum is of independent electrons on a finer mesh, with the empty bands raised by HSE06's shift. Tauc's line is fitted where α is 30,000 to 200,000 per cm, and no gap is given where it ends well below the cells' lowest transitions. The index is at 633 nm, from ε∞ in a finite field, with that spectrum's dispersion.", "check_against_measurements": {"summary": "Against measurements on dense films and bulk glasses of oxides and oxynitrides, this method's mean error, and its root-mean-square error in a change, were: density 1% low and 5% (45 cases); Young's modulus 18% low and 21% (29 cases); index 1% high and 3% (34 cases); dielectric constant κ 3% low and 37% (76 cases); Tauc gap 13% low and 23% (31 cases, and 1 with no value). Over amorphous materials of all sorts, they were 1% high and 2% for 50 bond lengths, and 1% high and 13% for 53 coordination numbers. No formation energy or thermal conductivity was compared.", "properties": {"density": {"bar": "met", "least_change_taken_as_resolved": "12%"}, "Young's modulus": {"bar": "missed, with an error in a change of 21% (23% among films), against a bar of 11% and 64% for predicting no change", "least_change_taken_as_resolved": "26%"}, "refractive index": {"bar": "missed, with an error in a change of 4.1% among films, against a bar of 3.5% and 19% for predicting no change", "least_change_taken_as_resolved": "7%"}, "dielectric constant κ": {"bar": "missed, with an error in a change of 37% (45% among films), against a bar of 15% and 90% for predicting no change", "least_change_taken_as_resolved": "57%"}, "mean bond length": {"bar": "missed, with an error in a change of 2.7% among films, against a bar of 2% and 22% for predicting no change", "least_change_taken_as_resolved": "4%"}, "mean coordination number": {"bar": "missed, with an error in a change of 13% (15% among films), against a bar of 10% and 69% for predicting no change", "least_change_taken_as_resolved": "17%"}}}, "atoms_in_the_cell": {"Ga": 23, "In": 11, "O": 60, "Zn": 9}, "density_g_per_cm3": 5.658, "youngs_modulus_gpa": 107.949, "mean_coordination": 4.628, "mean_bond_length_angstrom": 1.981, "formation_energy_ev_per_atom": -1.865, "bulk_modulus_gpa": 93.747, "shear_modulus_gpa": 41.262, "failures": [], "structure_from_the_learned_potential": {"cubic_cell_side_angstrom": 10.945, "positions_angstrom": {"Ga": [[8.859, 2.781, 0.76], [4.631, 0.464, 6.699], [5.197, 8.616, 5.084], [4.593, 5.18, 7.932], [3.989, 7.032, 10.507], [2.946, 8.173, 2.613], [5.368, 1.934, 9.452], [7.081, 3.011, 7.574], [0.907, 10.812, 10.271], [10.264, 10.322, 4.865], [5.551, 2.356, 1.774], [4.64, 10.532, 2.902], [0.648, 3.778, 0.584], [3.246, 3.618, 10.463], [2.172, 1.25, 5.014], [1.468, 5.746, 8.655], [7.31, 0.188, 0.348], [0.392, 6.505, 2.464], [8.732, 2.1, 5.579], [2.216, 4.123, 6.049], [2.165, 1.576, 8.152], [10.162, 5.002, 6.253], [5.913, 7.838, 2.114]], "In": [[2.109, 0.793, 1.793], [10.254, 8.339, 7.924], [0.054, 3.776, 3.571], [8.725, 7.456, 4.247], [7.181, 6.07, 6.502], [7.494, 9.576, 6.887], [9.881, 9.324, 1.419], [9.434, 5.189, 9.151], [6.324, 4.76, 10.802], [5.562, 3.822, 4.709], [7.043, 7.961, 10.118]], "O": [[1.804, 2.379, 6.498], [5.557, 6.707, 7.661], [2.663, 10.895, 10.811], [4.198, 1.198, 2.216], [6.974, 7.994, 5.472], [5.704, 4.154, 6.854], [10.846, 6.726, 9.223], [5.775, 1.509, 7.651], [1.245, 4.868, 2.119], [4.609, 7.723, 3.448], [9.816, 5.773, 3.28], [2.637, 7.233, 9.155], [1.048, 10.75, 5.27], [7.544, 3.919, 1.384], [8.355, 4.559, 7.403], [1.704, 4.669, 10.208], [8.027, 9.435, 0.442], [4.394, 5.173, 9.815], [9.994, 3.582, 10.344], [5.336, 9.495, 1.462], [5.607, 6.733, 0.615], [6.942, 2.215, 5.026], [0.161, 9.319, 9.632], [5.809, 0.347, 10.266], [3.473, 4.108, 4.748], [0.234, 10.921, 1.089], [8.594, 1.835, 7.409], [3.011, 0.01, 7.61], [2.855, 9.989, 2.917], [9.807, 9.103, 3.536], [7.802, 6.036, 10.077], [0.155, 4.611, 7.787], [10.844, 7.552, 1.072], [1.647, 2.19, 3.509], [3.533, 2.504, 8.994], [5.952, 10.113, 4.106], [0.904, 5.152, 5.219], [0.977, 8.069, 6.757], [0.624, 1.293, 9.108], [9.121, 0.749, 4.403], [10.352, 2.913, 1.809], [8.164, 8.423, 8.438], [9.324, 6.68, 6.138], [4.967, 2.995, 0.143], [1.586, 7.393, 3.542], [4.98, 8.494, 9.673], [3.553, 8.23, 5.958], [2.803, 7.639, 0.859], [5.476, 9.748, 6.814], [7.082, 5.258, 4.539], [3.948, 0.86, 5.063], [7.022, 1.199, 1.933], [7.589, 7.259, 2.491], [8.679, 1.279, 10.659], [6.79, 3.214, 9.378], [9.802, 3.501, 5.199], [2.236, 2.774, 0.895], [9.471, 9.743, 6.439], [5.009, 3.828, 2.685], [2.832, 5.173, 7.416]], "Zn": [[4.352, 10.043, 10.743], [4.224, 8.187, 7.845], [9.702, 1.885, 9.022], [7.221, 0.63, 3.822], [3.019, 3.676, 2.856], [1.149, 7.83, 10.511], [7.865, 5.267, 2.736], [2.084, 9.594, 6.521], [1.812, 7.033, 5.407]]}}, "structure_relaxed_by_dft": {"cubic_cell_side_angstrom": 10.902, "positions_angstrom": {"Ga": [[8.789, 2.693, 0.778], [4.608, 0.437, 6.649], [5.217, 8.553, 5.082], [4.584, 5.19, 7.907], [3.966, 7.024, 10.48], [2.954, 8.162, 2.632], [5.333, 1.939, 9.4], [7.047, 2.991, 7.519], [0.841, 10.766, 10.242], [10.247, 10.266, 4.801], [5.541, 2.395, 1.771], [4.578, 10.587, 3.047], [0.616, 3.754, 0.568], [3.216, 3.62, 10.415], [2.165, 1.225, 4.964], [1.46, 5.756, 8.605], [7.228, 0.14, 0.348], [0.417, 6.47, 2.483], [8.699, 2.065, 5.542], [2.217, 4.087, 6.035], [2.147, 1.543, 8.13], [10.138, 4.962, 6.236], [5.939, 7.899, 2.089]], "In": [[2.076, 0.799, 1.776], [10.186, 8.287, 7.88], [0.053, 3.735, 3.56], [8.71, 7.412, 4.257], [7.177, 6.062, 6.518], [7.484, 9.628, 6.847], [9.804, 9.239, 1.375], [9.407, 5.128, 9.113], [6.297, 4.76, 10.762], [5.562, 3.852, 4.661], [6.976, 7.915, 10.01]], "O": [[1.824, 2.334, 6.462], [5.587, 6.718, 7.719], [2.614, 10.871, 10.748], [4.172, 1.258, 2.232], [6.99, 7.97, 5.486], [5.693, 4.182, 6.808], [10.776, 6.691, 9.18], [5.725, 1.526, 7.58], [1.265, 4.824, 2.122], [4.628, 7.705, 3.437], [9.788, 5.73, 3.293], [2.62, 7.238, 9.122], [1.059, 10.682, 5.258], [7.509, 3.907, 1.373], [8.349, 4.499, 7.35], [1.683, 4.692, 10.176], [7.936, 9.339, 0.448], [4.367, 5.176, 9.789], [9.926, 3.521, 10.303], [5.315, 9.574, 1.525], [5.604, 6.742, 0.617], [6.912, 2.219, 4.968], [0.079, 9.264, 9.628], [5.754, 0.34, 10.192], [3.48, 4.036, 4.732], [0.192, 10.864, 1.114], [8.519, 1.739, 7.362], [3.005, 10.884, 7.576], [2.809, 9.983, 2.921], [9.796, 9.031, 3.497], [7.768, 6.005, 9.987], [0.194, 4.553, 7.76], [10.794, 7.477, 1.068], [1.625, 2.176, 3.482], [3.507, 2.523, 8.925], [5.989, 10.073, 4.124], [0.914, 5.114, 5.187], [0.992, 7.985, 6.78], [0.585, 1.276, 9.055], [9.117, 0.748, 4.328], [10.291, 2.879, 1.813], [8.117, 8.456, 8.392], [9.322, 6.66, 6.166], [4.939, 2.994, 0.129], [1.604, 7.36, 3.565], [4.931, 8.502, 9.661], [3.556, 8.169, 5.941], [2.786, 7.622, 0.88], [5.464, 9.697, 6.806], [7.096, 5.271, 4.536], [3.938, 0.747, 4.972], [7.034, 1.244, 1.896], [7.597, 7.263, 2.486], [8.631, 1.2, 10.6], [6.774, 3.209, 9.331], [9.792, 3.45, 5.199], [2.195, 2.74, 0.851], [9.456, 9.713, 6.386], [5.0, 3.914, 2.633], [2.834, 5.213, 7.348]], "Zn": [[4.301, 10.026, 10.758], [4.201, 8.187, 7.838], [9.618, 1.841, 8.977], [7.231, 0.617, 3.761], [3.004, 3.706, 2.818], [1.134, 7.79, 10.475], [7.848, 5.264, 2.709], [2.068, 9.518, 6.506], [1.852, 6.964, 5.424]]}}, "run_times": ["melt and quench on the learned potential PET-MAD-S 1.6 (with VASP's single points, to correct its pressure), 6 runs (98 to 103 atoms): 2,218 to 6,146 s each on 16 vCPUs (AMD EPYC, Intel Xeon).", "r²SCAN+rVV10 relaxation in VASP, 6 runs (98 to 103 atoms): 3,656 to 9,117 s each on 16 vCPUs (AMD EPYC).", "r²SCAN response to a field in VASP, 4 runs (98 to 103 atoms): 2,411 to 3,296 s each on 16 vCPUs (AMD EPYC, Intel Xeon).", "r²SCAN+rVV10 force constants in VASP, 4 runs (98 to 103 atoms): 1,396 to 1,976 s each on 16 vCPUs (AMD EPYC, Intel Xeon).", "r²SCAN+rVV10 elastic constants in VASP, 6 runs (98 to 103 atoms): 2,250 to 7,830 s each on 16 vCPUs (AMD EPYC, Intel Xeon).", "HSE06 levels in VASP, 4 runs (98 to 103 atoms): 307 to 690 s each on 16 vCPUs (AMD EPYC, Intel Xeon).", "r²SCAN optical spectrum in VASP, 4 runs (98 to 103 atoms): 1,919 to 2,889 s each on 16 vCPUs (AMD EPYC, Intel Xeon)."]}